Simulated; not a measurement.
{"step": "CH3NC* → CH3N* + C*", "face": "γ-TiAl(110)", "about": "Part of a network of reactions for the thermal atomic layer deposition of TiAl on itself. The slab was cut from the crystal at rev-vdW-DF2's lattice (a = 2.808, c = 4.064 Å), and is 8.4 Å thick, with its lowest 57% of atoms held and Al outermost. Its indices are those of the usual four-atom cell, whose a is √2 times that one. In rev-vdW-DF2 it had the lowest surface energy, by only 1 to 3%, of 8 endings of 5 low-index faces that aren't polar, each in its smallest cell, at chemical potentials midway between those of the film's equilibria with its two neighbouring solids. In rev-vdW-DF2's tests of this slab with Cl, CO and an adatom, a finer k-mesh than the energies' moved an energy of adsorption by up to 0.02 eV (1.3%), a wider cell (where the site was the same) by 0.02 eV (1.4%), and more held layers by 0.09 eV (6.0%), where the percentages are of those energies' mean size. The film is taken to be this form of the crystal, though it may grow in another, or be amorphous. The clean slab has no moment in rev-vdW-DF2, but r²SCAN+rVV10 has a magnetic state that is 5 meV an atom lower, which isn't used.", "method": "Plane-wave PAW DFT in our DFT code. rev-vdW-DF2 made the structures and vibrations, from starts that learned potentials proposed, and r²SCAN+rVV10, optB88-vdW and RPBE are single points on those structures. optB88-vdW is close kin to rev-vdW-DF2, so their agreement shows little, and RPBE has no dispersion, so it binds large fragments too weakly. A star marks what is adsorbed. Each fragment is alone in its cell on a clean face, where a film that grows is crowded and rough. Energies are electronic, with no zero-point energy unless they say so. The slab is Al48Ti36, with its lowest 48 atoms held, in a cell of 1.37 nm² by 25 Å, with a dipole correction. Its k-mesh is 2×2 shifted for structures and 3×3 for energies, which are extrapolated from a Gaussian smearing of 0.2 eV. Each energy had a search for lower electronic states. rev-vdW-DF2's also tested for a magnet, and the other methods have spin only where it found one. Wavenumbers are with the slab held still, so by the reduced mass the stretch of a bond to one of its atoms is too low, by up to about half where that atom is much the lighter. Reactants and products are each at their lowest found, and apart, from runs that aren't among those timed here. Atoms count as bonded within 1.22 times the sum of their covalent radii plus 0.1 Å, and hollows of different stacking aren't told apart.", "search": "The learned potential PET-MAD began 18 scans and 40 guesses with the bonds half made, and refined the lowest, which it also tried at 24 other places. Another learned potential climbed from 32 copies of the lowest tops. DFT tried 1 of the lowest paths, and a lower one may exist. Moves between sites and conformers are taken to be faster than the step. One calculator jumped between all these structures, which is the likely cause of any warning on its trajectory's energy.", "known_errors": ["Against 15 barriers of small molecules on Ru, Rh, Ir and NiAl, derived from measurements (three are those of functionals that match molecular beams, one of them RPBE), the mean absolute error was 0.41 eV (46% of the mean size) in rev-vdW-DF2, 0.50 (55%) in r²SCAN+rVV10, 0.35 (39%) in optB88-vdW and 0.16 (18%) in RPBE. On average rev-vdW-DF2 put the 7 from the gas 0.56 eV (77%) too low, the 5 splittings on the surface 0.29 eV (31%) too low and the 3 recombinations 0.28 eV (22%) too high. In rev-vdW-DF2, 29 differences between them of over 0.2 eV (0.87 on average) were 58% off, and 86% had the right sign. So rev-vdW-DF2 missed our pass mark (0.2 eV and 25%, with differences under 50% off and 85% right in sign). RPBE met it. Trends between faces are barely tested. No measured case had a halogen, a precursor or a large ligand, or was on Mo or a silicide.", "A random 162 steps were searched again on PET-MAD alone, about three times as hard and from another seed. In rev-vdW-DF2 its top was over 0.1 eV lower (about 14% of a typical barrier) in 24, and that much higher in 11. Only 10 of the lower ones were converged saddles that lead to the products, and those were at most 0.5 eV lower.", "As a test of the program alone, VASP made r²SCAN+rVV10 single points on the same structures for 1099 steps of smaller fragments without spin. Its barriers differed from our DFT code's by a mean 0.004 eV (0.6% of their mean size), and by at most 0.03."], "outcome": "The top is a saddle that was converged on DFT's forces, with a negative curvature along its mode. DFT relaxations from its two sides gave the structures before and after it. Those could stop at 0.05 eV/Å, so either may be a shelf and no true minimum.", "top_above_the_reactants_eV": {"rev-vdW-DF2": 0.81, "r²SCAN+rVV10": 0.82, "optB88-vdW": 0.74, "RPBE": 0.9, "range": "0.16 eV, 20% of their mean size (0.08 eV without RPBE)"}, "reaction_energy_eV": {"rev-vdW-DF2": -0.69, "r²SCAN+rVV10": -0.83, "optB88-vdW": -0.76, "RPBE": -0.5, "range": "0.33 eV, 47% of their mean size (0.14 eV without RPBE)", "signs": "agree"}, "rates": {"about": "By transition-state theory, at kT/h over the highest in free energy of the top and the two sides, with no tunnelling, diffusion or count of equivalent paths. Where two fragments meet, a constant is per site, and is to be multiplied by both coverages. The adsorbate's atoms vibrate harmonically on a rigid slab, with imaginary modes and those under 50 cm⁻¹ raised to that, which understates the entropy of what is loosely bound.", "°C": [200, 300, 400], "forward": {"rev-vdW-DF2_zero_point_change_to_the_top_eV": -0.06, "rev-vdW-DF2_prefactor_over_the_top_at_300_°C_per_s": "6.2e+12", "log10_rate_constant_per_s": {"rev-vdW-DF2": [4.7, 6.2, 7.2], "r²SCAN+rVV10": [4.6, 6.1, 7.1], "optB88-vdW": [5.5, 6.8, 7.7], "RPBE": [3.8, 5.4, 6.5], "range": [1.7, 1.4, 1.2], "range_without_RPBE": [0.9, 0.7, 0.6]}}, "backward": {"rev-vdW-DF2_zero_point_change_to_the_top_eV": 0.0, "rev-vdW-DF2_prefactor_over_the_top_at_300_°C_per_s": "2.3e+12", "log10_rate_constant_per_s": {"rev-vdW-DF2": [-3.7, -0.9, 1.1], "r²SCAN+rVV10": [-5.2, -2.2, 0.0], "optB88-vdW": [-3.7, -0.9, 1.1], "RPBE": [-2.6, 0.0, 1.9], "range": [2.6, 2.2, 1.9], "range_without_RPBE": [1.5, 1.3, 1.1]}}}, "in_rev-vdW-DF2": {"apart": {"CH3NC*": "C to 2 Al and 2 Ti; N to 1 Al and 1 Ti", "CH3N*": "N to 2 Al and 2 Ti", "C*": "C to 2 Al and 2 Ti"}, "along_the_path": {"before": {"eV_against_the_top_on_the_structures_mesh": -0.8, "parting_C1–N2_Å": 1.37, "bonded": "C to 2 Al and 2 Ti; N to 1 Al and 1 Ti"}, "top": {"eV_against_the_top_on_the_structures_mesh": 0.0, "parting_C1–N2_Å": 1.98, "bonded": "C to 2 Al and 2 Ti; N to 2 Al and 1 Ti"}, "after": {"eV_against_the_top_on_the_structures_mesh": -0.69, "parting_C1–N2_Å": 2.66, "bonded": "C to 2 Al and 2 Ti; N to 2 Al and 1 Ti"}}, "at_the_top": {"bonds_to_the_slab_Å": {"C1–Ti(s)": [1.99, 2.0], "C1–Al(s)": [2.04, 2.15], "N2–Al(s)": [1.89, 1.94], "N2–Ti(s)": [2.56]}, "own_bonds_Å": {"N2–C3": 1.47, "C3–H4": 1.1, "C3–H5": 1.1, "C3–H6": 1.1}, "bader_charge_e": -2.91, "bader_charges_e": {"C1": -1.7, "N2": -1.55, "C3": 0.32, "H4": 0.0, "H5": 0.01, "H6": 0.01}, "work_function_eV": {"clean": 4.29, "with_it": 4.01}, "d_band_centre_of_the_bonded_atoms_when_clean_eV": 1.13, "largest_move_of_a_slab_atom_Å": 0.26, "wavenumbers_cm-1": "413i 150 163 179 281 432 483 517 549 1010 1081 1104 1379 1422 1437 2892 2954 2983", "structure_Å": "C1 0.00 0.00 0.06; N2 -1.27 1.26 0.90; C3 -0.72 1.43 2.25; H4 0.16 2.11 2.23; H5 -0.41 0.47 2.68; H6 -1.49 1.89 2.90; Ti(s) 0.03 1.45 -1.30; Ti(s) -0.07 -1.51 -1.25; Al(s) 2.04 -0.03 0.10; Al(s) -2.14 -0.23 0.13; Al(s) -2.00 2.82 0.00"}}, "run_times": ["a search for a fragment's poses with the learned potential PET-MAD (90 atoms): 586 s on 16 vCPUs (AMD EPYC).", "a search for a step's saddles with the learned potential PET-MAD (90 atoms): 687 s on 16 vCPUs (AMD EPYC).", "rev-vdW-DF2 search for a saddle and its ends in our DFT code, with the learned potential PET-MAD choosing the steps (90 atoms): 442 s on 16 vCPUs (AMD EPYC).", "rev-vdW-DF2 relaxation of a slab in our DFT code (84 atoms): 24 s on 16 vCPUs (AMD EPYC).", "rev-vdW-DF2 single point on a slab in our DFT code, with a search for lower electronic states, 3 runs (84 to 90 atoms): 22 to 260 s each on 16 vCPUs (AMD EPYC).", "r²SCAN+rVV10 single point on a slab in our DFT code, with a search for lower electronic states, 2 runs (84 to 90 atoms): 85 to 310 s each on 16 vCPUs (AMD EPYC, Intel Xeon).", "optB88-vdW single point on a slab in our DFT code, with a search for lower electronic states, 2 runs (84 to 90 atoms): 35 to 205 s each on 16 vCPUs (AMD EPYC, Intel Xeon).", "RPBE single point on a slab in our DFT code, with a search for lower electronic states, 2 runs (84 to 90 atoms): 26 to 38 s each on 16 vCPUs (AMD EPYC).", "searches for saddles and their ends with a learned potential, and not DFT (90 atoms): 31 s on one shared H100.", "rev-vdW-DF2 force constants of an adsorbate by finite differences in our DFT code (90 atoms): 440 s on 16 vCPUs (AMD EPYC)."]}